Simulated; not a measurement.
{"series": "Capture at the (+1/0) level of defects on a site of Ga in In₀.₅Ga₀.₅As, with In and Ga in alternate (001) planes (the real alloy is mostly random)", "what_changes": "the atom that is put in", "about": "These values are gathered from the members' own records, and the series may have further members that aren't given here. A pair of members is compared in the methods that have both. The methods disagree on it if two put it in opposite orders, each by more than any stated margin, and it's otherwise too close to tell if one is within that margin. Signs are counted likewise. A percentage is null where the mean size is within the margin. Agreement between methods doesn't show that they're right.", "quantities": [{"quantity": "the level above the valence band, in eV", "methods_and_checks": ["DFT, in supercells of 120 to 224 sites, with the screened hybrid HSE06, r²SCAN with 1/ε∞ of exact exchange (DD-r²SCAN), the middle-range hybrid HISS and plain r²SCAN. Each has its own band edges and its own curves, along the line between the two charges' minima. A small v is a vacancy. HSE06's levels passed their lab check, missing 55 measured ones, mostly in Si, Ge and GaN, by 0.13 eV on average (10% of the gap), while HISS's and r²SCAN's failed it. HSE06's differences within a host missed by 0.14 eV, nearly their own mean size, its only three in oxides were about 0.4 eV too shallow, and no gate oxide or silicon nitride was checked."], "members": [{"member": "Ti_Ga", "note": "Its own record has further notes. It's outside the gap in HISS and r²SCAN.", "DD-r²SCAN": 0.33, "HISS": -0.07, "r²SCAN": 0.3}, {"member": "As_Ga", "note": "It's outside the gap in r²SCAN.", "HSE06": 0.56, "DD-r²SCAN": 0.54, "HISS": 0.75, "r²SCAN": 0.32}, {"member": "Nb_Ga", "HSE06": 0.39, "DD-r²SCAN": 0.39, "HISS": 0.35, "r²SCAN": 0.29}, {"member": "Tc_Ga", "HSE06": 0.26, "DD-r²SCAN": 0.33, "HISS": 0.29}, {"member": "Ru_Ga", "note": "It's outside the gap in r²SCAN.", "HSE06": 0.46, "DD-r²SCAN": 0.49, "HISS": 0.43}, {"member": "Rh_Ga", "note": "Its own record has further notes.", "HSE06": 0.24}, {"member": "Pd_Ga", "DD-r²SCAN": 0.1, "HISS": 0.04, "r²SCAN": 0.04}, {"member": "Re_Ga", "note": "It's outside the gap in r²SCAN.", "DD-r²SCAN": 0.46, "HISS": 0.5, "r²SCAN": 0.3}, {"member": "Ir_Ga", "note": "Its own record has further notes. It's outside the gap in r²SCAN.", "HSE06": 0.39, "HISS": 0.39, "r²SCAN": 0.32}, {"member": "Pt_Ga", "note": "Its own record has further notes.", "r²SCAN": 0.1}]}, {"quantity": "the mean of the two charges' relaxation energies, in eV", "methods_and_checks": ["DFT, in supercells of 120 to 224 sites, with the screened hybrid HSE06, r²SCAN with 1/ε∞ of exact exchange (DD-r²SCAN), the middle-range hybrid HISS and plain r²SCAN. Each has its own band edges and its own curves, along the line between the two charges' minima. A small v is a vacancy. These missed their lab check: 20 in HSE06, mostly in GaN, were too large by 0.17 eV on average (53% of their mean), as an offset and not a factor, though changes within a host were good to 28%."], "members": [{"member": "Ti_Ga", "note": "Its own record has further notes."}, {"member": "As_Ga"}, {"member": "Nb_Ga", "r²SCAN": 0.1}, {"member": "Tc_Ga", "HSE06": 0.07, "DD-r²SCAN": 0.07, "HISS": 0.09, "r²SCAN": 0.06}, {"member": "Ru_Ga", "HISS": 0.24}, {"member": "Rh_Ga", "note": "Its own record has further notes.", "r²SCAN": 0.1}, {"member": "Pd_Ga", "HISS": 0.07, "r²SCAN": 0.04}, {"member": "Re_Ga", "HSE06": 0.07, "DD-r²SCAN": 0.07, "HISS": 0.08, "r²SCAN": 0.06}, {"member": "Ir_Ga", "note": "Its own record has further notes."}, {"member": "Pt_Ga", "note": "Its own record has further notes.", "HSE06": 0.08, "DD-r²SCAN": 0.07, "HISS": 0.1, "r²SCAN": 0.06}]}, {"quantity": "the classical barrier to capturing an electron, in eV, where the level is in the gap and the curves give one under 2.5", "methods_and_checks": ["DFT, in supercells of 120 to 224 sites, with the screened hybrid HSE06, r²SCAN with 1/ε∞ of exact exchange (DD-r²SCAN), the middle-range hybrid HISS and plain r²SCAN. Each has its own band edges and its own curves, along the line between the two charges' minima. A small v is a vacancy. These missed their lab check: half of 16 in HSE06 were 0.12 to 2.3 eV where the measured activation energy is under 0.09, so a high one doesn't show that the real capture is slow."], "members": [{"member": "Ti_Ga", "note": "Its own record has further notes.", "DD-r²SCAN": 0.06}, {"member": "As_Ga", "HSE06": 0.01, "DD-r²SCAN": 0.0, "HISS": 0.01}, {"member": "Nb_Ga", "HSE06": 0.03, "r²SCAN": 0.02}, {"member": "Tc_Ga", "r²SCAN": 0.01}, {"member": "Ru_Ga", "note": "HISS's rests on an extended curve.", "HSE06": 0.0, "DD-r²SCAN": 0.0, "HISS": 0.09}, {"member": "Rh_Ga", "note": "Its own record has further notes. HISS's rests on an extended curve.", "r²SCAN": 0.0}, {"member": "Pd_Ga", "note": "HSE06's, DD-r²SCAN's, HISS's and r²SCAN's rest on an extended curve."}, {"member": "Re_Ga", "HSE06": 0.06}, {"member": "Ir_Ga", "note": "Its own record has further notes. HISS's rests on an extended curve.", "HSE06": 0.01, "DD-r²SCAN": 0.01}, {"member": "Pt_Ga", "note": "Its own record has further notes. HSE06's, DD-r²SCAN's and HISS's rest on an extended curve.", "r²SCAN": 0.07}]}, {"quantity": "the classical barrier to capturing a hole, in eV, where the level is in the gap and the curves give one under 2.5", "methods_and_checks": ["DFT, in supercells of 120 to 224 sites, with the screened hybrid HSE06, r²SCAN with 1/ε∞ of exact exchange (DD-r²SCAN), the middle-range hybrid HISS and plain r²SCAN. Each has its own band edges and its own curves, along the line between the two charges' minima. A small v is a vacancy. These missed their lab check: half of 16 in HSE06 were 0.12 to 2.3 eV where the measured activation energy is under 0.09, so a high one doesn't show that the real capture is slow."], "members": [{"member": "Ti_Ga", "note": "Its own record has further notes.", "HSE06": 0.0, "DD-r²SCAN": 0.06}, {"member": "As_Ga"}, {"member": "Nb_Ga", "HISS": 0.07, "r²SCAN": 0.09}, {"member": "Tc_Ga", "r²SCAN": 0.07}, {"member": "Ru_Ga", "HSE06": 0.09, "HISS": 0.04}, {"member": "Rh_Ga", "note": "Its own record has further notes. HSE06's, DD-r²SCAN's, HISS's and r²SCAN's rest on an extended curve.", "HSE06": 0.02, "DD-r²SCAN": 0.07, "HISS": 0.0, "r²SCAN": 0.03}, {"member": "Pd_Ga", "HSE06": 0.0, "DD-r²SCAN": 0.02, "HISS": 0.0, "r²SCAN": 0.0}, {"member": "Re_Ga"}, {"member": "Ir_Ga", "note": "Its own record has further notes. HSE06's, DD-r²SCAN's and HISS's rest on an extended curve.", "HISS": 0.07}, {"member": "Pt_Ga", "note": "Its own record has further notes. r²SCAN's rests on an extended curve.", "HSE06": 0.03, "DD-r²SCAN": 0.08, "HISS": 0.02, "r²SCAN": 0.01}]}]}